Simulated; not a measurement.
{"property": "core-level binding energies and their shifts (XPS)", "surface": "bare β-Ga₂O₃(010)", "species": "What this step leaves on the surface.", "step": "Dissociative adsorption, on bare β-Ga₂O₃(010): NH₃ dissociates at a bond to H", "equation": "NH₃ → NH₂* + H*", "notation": "A star marks what is bound to the surface.", "molecules": ["NH₃, ammonia"], "structure_from": "r²SCAN+rVV10 in our DFT code relaxed it, after a search with a learned potential. In that functional the step's energy is -2.86 eV, where a negative one is downhill. That doesn't show that the step occurs, and the product may have lower forms.", "series": ["Core levels after a step on several surfaces: NH₃ dissociates at a bond to H, changing the surface", "Core levels after a step on bare β-Ga₂O₃(010): HY dissociates at a bond to H, changing the molecule HY"], "slab": "The slab was cut from the bulk crystal, with 6 planes, of which the lowest 2 are held. Its back is bare and relaxed. Here its cell has 48 Ga, 72 O, N and 3 H in all, on 1.37 nm², which makes 0.73 of the added species per nm². The clean face is metastable, as a rearranged form of a slab of 120 atoms lies about 1.2 eV lower in r²SCAN+rVV10.", "definition": "A binding energy is the energy that takes one electron out of that atom's core shell, with the other electrons relaxed and the nuclei held, as in the main line of an X-ray photoelectron spectrum (XPS). It counts from the clean face's vacuum level, with the substrate's own lines held where they are on the clean face, as spectra are aligned in practice. A measured spectrum counts from the sample's Fermi level, and so lies several eV lower, so it's the distances between the lines here, the substrate's included, that compare with one. A shift is this line less the other, so that a positive one is a higher binding energy. Its initial-state part is the change in the depth of the shell's Kohn–Sham level without a hole, and its final-state part is the rest, which is negative where the hole is better screened. Satellites, multiplets and vibrations are left out.", "method": "Plane-wave PAW DFT in VASP 6.6.1, in r²SCAN, HSE06 and PBEsol, all on that one structure, with a cutoff of 450 eV, real-space projectors, Gaussian smearing of 0.05 eV, the Γ point, and the Coulomb kernel cut off across the vacuum. The PAW files are Ga_d, O, N_GW and H. Each energy is the difference of two self-consistent total energies, with and without the hole (ΔSCF). The hole is spherical and has no spin, and the rest of the core is frozen. The runs have no spin. The electron leaves the slab. Our own classical correction turns the thin slab, with a hole in every cell, into a thick solid with one hole. It treats the hole as a charge in a layered dielectric (after Komsa and Pasquarello, Phys. Rev. Lett. 110, 095505, 2013), whose permittivity is the slab's own answer to a field in r²SCAN. With a hole the bands' fillings are held, with few or no empty bands, so VASP's warnings of too few bands and of their order are expected. The energy is minimised until a step gains under 3 meV, or for at most 16 steps (twice, if those still gain over 30), in PBEsol from the ground state's orbitals, and then in each other functional from the last one's. That aims at the state which grows out of the ground state, though where the hole pulls an empty level down, electrons can drift into it. Charges are Bader's, from critic2, and count the hole's own. They're only a rough guide to a shift, since a hole makes its atom's basin swell, and the border between two atoms of one element moves easily. So a species' gain of Bader electrons overstates what the hole draws from the slab, most of all where its atom is bonded to the surface. A bond here is a distance within about 0.4 Å of the sum of two covalent radii.", "scale": "The calculation gives only differences, so each functional is made to match one measured line of each element, which no shift depends on: N 1s at 405.52 eV in NH3 gas (as given by Jana and Herbert, 2023); Ga 2p3/2 at 1116.4 eV from the Fermi level in gallium (as given by the X-Ray Data Booklet), with HSE06 made to match r²SCAN on GaMe3 gas instead; O 1s at 539.9 eV in H2O gas (as given by Ozaki et al., 2016). ", "known_errors": "Our lab check was on OH, water and small molecules on oxides, half of them on TiO₂. r²SCAN missed 14 measured shifts between two lines of one element in one sample by 0.30 eV on average, or 11% of their mean size (HSE06 by 0.31 eV and PBEsol by 0.29 eV), and by 1.1 at most, and had the right sign in 14 of the 14 of 0.2 eV or more. It missed 4 distances between lines of unlike elements by 0.34 eV on average, or 0.16% (HSE06 by 0.26 eV and PBEsol by 0.53 eV), and by 0.5 at most. That met our own marks. It had no case like this one, with such a species on this sort of substrate, so these values' errors may be larger. The scale of Ga is set in a metallic crystal, and carries over to other materials less well. On such scales r²SCAN's binding energies of gases were off from measurements by -0.1 to +0.1 eV for Sn, -1.2 to -0.3 eV for Ti, -1.1 to -0.3 eV for Cr, +0.3 to +0.4 eV for Fe and +0.2 to +0.9 eV for Co (at most 0.3%), and no other element was tested. A distance between such a line and another element's has that error too, and shifts between like compounds should be surer. On the molecules by which we chose the PAW files, r²SCAN's shifts differed on average from those of all-electron PySCF, whose whole core relaxes, by 0.04 eV for N (1%; 8 molecules; 0.02 eV in the final-state part alone), 0.04 eV for Ga (2%; 4 molecules; 0.29 eV in the final-state part alone) and 0.03 eV for O (2%; 8 molecules; 0.05 eV in the final-state part alone). In tests on a few insulators and semiconductors, a line moved by 0.03 eV on average and 0.16 at most with the holes twice as far apart, at the same coverage (21 holes, in PBEsol); by 0.03 eV on average and 0.10 at most with a thicker slab (9 holes, in PBEsol); by 0.01 eV on average and 0.08 at most with a finer k-mesh (15 holes, in PBEsol); by 0.03 eV on average and 0.13 at most with a cutoff of 600 eV and exact projectors (9 holes, in r²SCAN). Between our thin slabs of one compound, the distance of the substrate's own lines from each other varies by up to about 0.4 eV (0.7 in SrTiO₃). No shift of a surface species from a free molecule was checked against measurements, and such a one also has the error of the face's vacuum level. The lines are for this coverage, and include the field of the species in the other cells. In three PBEsol tests outside metals, a quarter of the coverage moved a line by 0.14 to 0.37 eV, or 14 to 27% of the species' change to the vacuum level. A line also depends on its structure: bonds 0.02 Å shorter moved one molecule's Hf 4f by 0.22 eV.", "substrate": {"about": "Its own lines are of a hole on one atom near the clean slab's middle, which is only 4 Å under its outermost atoms, moved by their initial-state shifts to the mean of that element's atoms there.", "binding_energy_eV": {"Ga 2p3/2": {"r²SCAN": 1123.11, "HSE06": 1123.21, "PBEsol": 1122.89}, "O 1s": {"r²SCAN": 536.34, "HSE06": 536.29, "PBEsol": 536.42}}, "standard_deviation_of_those_atoms'_levels_in_r²SCAN_eV": {"Ga": 0.11, "O": 0.21}, "electronic_permittivity_in_the_slab's_middle_in_r²SCAN": 3.9, "change_of_the_vacuum_level_from_the_clean_face's_in_r²SCAN_eV": -0.81}, "lines": [{"line": "N 1s", "atom": "N1", "which_is": "N in NH2, bonded to 2 H, and to 2 Ga of the surface", "atoms_like_it_with_itself": 1, "bond_lengths_ang": {"H": [1.02, 1.02], "surface Ga": [1.96, 2.01]}, "height_over_the_clean_face's_outermost_heavy_atom_ang": 1.2, "binding_energy_eV": {"r²SCAN": 405.3, "HSE06": 405.35, "PBEsol": 405.33}, "shifts": [{"from": "free NH3's N bonded to 3 H", "eV": {"r²SCAN": -0.22, "HSE06": -0.17, "PBEsol": -0.19}, "initial-state_part_in_r²SCAN_eV": 2.53, "final-state_part_in_r²SCAN_eV": -2.75}], "in_r²SCAN": {"bader_charge_without_and_with_the_hole_e": [-1.35, -1.26], "species'_gain_of_bader_electrons_with_the_hole": 0.41, "correction_for_the_hole's_images_already_included_eV": 2.3}}, {"line": "Ga 2p3/2", "atom": "Ga2", "which_is": "surface Ga bonded to 3 O, and to N of the species", "atoms_like_it_with_itself": 1, "bond_lengths_ang": {"O": [1.77, 1.85, 1.88], "species N": [2.01]}, "height_over_the_clean_face's_outermost_heavy_atom_ang": 0.0, "binding_energy_eV": {"r²SCAN": 1123.04, "HSE06": 1123.11, "PBEsol": 1122.88}, "shifts": [{"from": "the substrate's own line", "eV": {"r²SCAN": -0.07, "HSE06": -0.11, "PBEsol": -0.01}, "initial-state_part_in_r²SCAN_eV": -0.09, "final-state_part_in_r²SCAN_eV": 0.02}], "in_r²SCAN": {"bader_charge_without_and_with_the_hole_e": [1.84, 2.23], "correction_for_the_hole's_images_already_included_eV": 2.15}}, {"line": "Ga 2p3/2", "atom": "Ga3", "which_is": "surface Ga bonded to 3 O, and to N of the species", "atoms_like_it_with_itself": 1, "bond_lengths_ang": {"O": [1.82, 1.82, 1.89], "species N": [1.96]}, "height_over_the_clean_face's_outermost_heavy_atom_ang": -0.1, "binding_energy_eV": {"r²SCAN": 1123.84, "HSE06": 1123.94, "PBEsol": 1123.65}, "shifts": [{"from": "the substrate's own line", "eV": {"r²SCAN": 0.74, "HSE06": 0.72, "PBEsol": 0.75}, "initial-state_part_in_r²SCAN_eV": 0.66, "final-state_part_in_r²SCAN_eV": 0.08}], "in_r²SCAN": {"bader_charge_without_and_with_the_hole_e": [1.86, 2.24], "correction_for_the_hole's_images_already_included_eV": 2.15}}, {"line": "O 1s", "atom": "O4", "which_is": "surface O bonded to H and 2 Ga", "atoms_like_it_with_itself": 1, "bond_lengths_ang": {"H": [0.96], "Ga": [1.89, 2.04]}, "height_over_the_clean_face's_outermost_heavy_atom_ang": 0.0, "binding_energy_eV": {"r²SCAN": 538.61, "HSE06": 538.59, "PBEsol": 538.54}, "shifts": [{"from": "the substrate's own line", "eV": {"r²SCAN": 2.27, "HSE06": 2.3, "PBEsol": 2.11}, "initial-state_part_in_r²SCAN_eV": 1.41, "final-state_part_in_r²SCAN_eV": 0.86}], "in_r²SCAN": {"bader_charge_without_and_with_the_hole_e": [-1.28, -0.81], "correction_for_the_hole's_images_already_included_eV": 2.16}}], "agreement_of_the_functionals": {"shifts_whose_sign_they_agree_on": 3, "shifts_whose_sign_they_disagree_on": 0, "other_shifts_within_0.1_eV_of_zero_in_one_or_more": 1, "their_mean_span": "0.09 eV, or 11% of the shifts' mean size"}, "clean_face's_top_atoms'_binding_energies_in_r²SCAN_eV": ["O bonded to 2 Ga, 0.0 Å deep: 535.48", "Ga bonded to 3 O, 0.4 Å deep: 1123.61", "O bonded to 3 Ga, 0.0 Å deep: 536.66", "Ga bonded to 4 O, 0.4 Å deep: 1123.31", "Ga bonded to 6 O, 1.5 Å deep: 1123.10", "O bonded to 4 Ga, 1.7 Å deep: 536.50", "Ga bonded to 4 O, 1.5 Å deep: 1122.93", "O bonded to 3 Ga, 1.7 Å deep: 536.18"], "structure": {"about": "In Å, with z along the outward normal. The atoms with lines are numbered, and the rest of the species and the slab's nearest atoms follow.", "cell_ang": [[11.595, 0.0, 0.0], [-2.913, 11.854, 0.0], [0.0, 0.0, 20.0]], "atoms": ["N1 0.00 0.00 0.00", "Ga2 1.24 1.03 -1.20", "Ga3 -1.12 -1.02 -1.24", "O4 -2.89 -1.67 -1.15", "H -0.48 0.71 0.54", "H 0.45 -0.67 0.62", "H -3.19 -2.18 -0.39", "O 2.87 1.71 -1.04", "O -1.38 -0.05 -2.76", "O 0.08 -2.39 -1.26", "O -0.11 2.30 -1.32", "O 1.29 -0.06 -2.73", "Ga -4.19 -1.85 -2.71", "O -5.65 -2.28 -1.18", "O -4.46 0.05 -2.77", "O -4.30 -3.82 -2.74", "Ga 1.40 0.96 -4.29", "Ga -1.40 -1.05 -4.32", "O -3.03 -1.89 -4.23", "O -2.75 1.90 -1.19", "Ga 3.98 1.81 -2.48", "Ga 1.61 -1.96 -2.65", "O 2.75 -2.02 -1.16", "Ga -1.58 1.90 -2.66", "O -1.37 -4.02 -2.95", "Ga 0.04 4.10 -1.63", "Ga -0.04 -4.18 -1.63", "O 1.36 3.96 -2.96", "O 0.13 -2.11 -4.32", "Ga -4.38 1.48 -1.61"]}, "run_times": ["the ground state of a slab in VASP, in PBEsol and then r²SCAN and then HSE06, with its answer to a field (124 atoms): 1,927 s on 16 vCPUs (Intel Xeon).", "a core hole of a slab in VASP, in PBEsol and then r²SCAN and then HSE06, 4 runs (124 atoms): 1,329 to 1,989 s each on 16 vCPUs (AMD EPYC, Intel Xeon)."]}